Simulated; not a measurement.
{"formula": "Co2FeAl", "space_group": "Fm-3m", "property": "core-level shift in X-ray photoemission", "of": {"line": "Al 2p", "reference": "aluminium, in space group 225"}, "method": {"name": "r²SCAN without spin–orbit coupling, with a core electron lifted to the Fermi level on one atom in a supercell of 32 atoms, and the valence electrons relaxed (ΔSCF). Our own script subtracts the reference crystal's result", "program": "VASP 6.6.1", "known_error": "Our only tests on magnets were ten lines of Fe, Co, Ni, NiO, Co₃Sn₂S₂, CuBi₂O₄ and VN (to which r²SCAN gives moments), of which divalent Cu's lay 1.5 eV below the measured one, and the others from 0.7 below to 0.4 above, while in ionic oxides without moments most lines were about 1 eV too high."}, "notes": ["A positive shift is a higher binding energy than the reference's. The initial-state part is from the level's depth in the ground state, and the screening part is positive where the hole is screened less well than in the reference. Satellites, vibrations and surfaces are left out.", "The level's depth is from the crystal's own cell, and the screening part from two runs of the supercell with the same settings, with the hole and without. There the hole's atom is a species of its own, and the others may have softer PAW files.", "The reference was calculated at its measured structure.", "The remaining notes are on the crystal's structure and ground state.", "r²SCAN can give a metal moments that are too large, or that the real one lacks, and can choose the wrong order."], "values": {"binding_energy_from_the_fermi_level_eV": 71.54, "binding_energy_shift_eV": -1.16, "initial_state_part_eV": -1.58, "screening_part_eV": 0.42, "counted_from": "the Fermi level", "reference_counted_from": "the Fermi level"}, "structure": {"cell": {"a": 5.659}, "sites": [["Co", "8c", 0.25, 0.25, 0.25], ["Fe", "4a", 0, 0, 0], ["Al", "4b", 0.5, 0.5, 0.5]], "relaxed_in": "r²SCAN", "starting_structure": "a calculated one from the Materials Project"}, "ground_state": {"method": "r²SCAN", "program": "our DFT code", "energy_above_hull_meV_per_atom": 0, "magnetic_order": "ferromagnetic"}, "notes_on_the_results": {"notes": ["The spins were started in the crystal's ferromagnetic order. The reference, aluminium, is calculated with no moments allowed, so any shift includes what the moments themselves do."]}, "run_times": {"this_property": ["VASP, r²SCAN ground state with its core levels, 2 runs: 12 s (1 atom, 23×23×23 k-mesh) and 88 s (4 atoms, 17×17×17 k-mesh, spin-polarised) on 16 vCPUs (AMD EPYC).", "VASP, r²SCAN ΔSCF core-level binding energy from a ground state and a core-hole run, 2 runs (4×4×4 k-mesh): 77 s (27 atoms) and 6.1 min (32 atoms, spin-polarised) on 16 vCPUs (AMD EPYC).", "Together these used 2.4 vCPU-hours.", "Its runs, timed or not, include those on its reference."]}}